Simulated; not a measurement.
{"formula": "Sc4CoSe", "space_group": "Pnma", "property": "relaxed structure and formation energy", "method": {"name": "r²SCAN", "program": "dft", "known_error": "On magnetic metals in our tests, it missed measured formation enthalpies by 0.08 eV per atom and volumes by 2% on average. Its competing phases and elements may have used any of our builds. Put on one zero, their energies agreed within 0.13 meV per atom in nine of ten, but about one magnetic run in fifty ended in another state."}, "notes": ["A learned potential took the relaxation's first steps, and DFT finished it. No distortion of lower symmetry was looked for, except any that an order of spins or orbitals brings, so the crystal may be unstable against one.", "The hull is built from a list of measured and predicted phases of these elements, in the same method. Most of those were relaxed by a learned potential and then loosely by DFT, which in a few left the potential's cell as it was.", "In our tests the cohesive energies of 22 transition metals missed by 0.4 eV per atom on average, and a compound carries its elements' errors in proportion.", "The states at the Fermi level are averaged over about 0.1 eV.", "A label such as Sc1 counts that element's sites, in the structure's order.", "The formation energy is relative to hcp Sc (ferromagnetic in r²SCAN, unlike the real metal; the moments lower that metal by about 40 meV per Sc atom), ferromagnetic fcc Co (lower in r²SCAN than its usual form) and trigonal Se.", "Our list of phases has no other structure of this formula, so none was compared."], "caution": "Some of these results are doubtful; see the notes after them.", "values": {"formation_energy_eV_per_atom": -0.664, "energy_above_hull_meV_per_atom": 56, "cohesive_energy_eV_per_atom": 4.56, "band_gap_eV": 0.0, "states_at_fermi_level_per_eV_per_atom": 0.67, "unenhanced_sommerfeld_coefficient_mJ_per_K2_per_mol_of_atoms": 1.59, "density_g_per_cm3": 4.54, "volume_Å3_per_atom": 19.37, "magnetic_order": "antiferromagnetic", "kind_of_order_is_decided_in_this_method": false, "net_moment_μB_per_formula_unit": 0.0, "dimensions_of_bonding": 3, "is_polar": false, "nearest_neighbours_Å": {"Sc–Co": 2.59, "Sc–Se": 2.84}, "neighbours": {"Sc1": "3 Co (2 at 2.63 and 1 at 2.81 Å), 1 Se at 2.84 Å and 10 Sc at 2.95 to 3.67 Å", "Sc2": "4 Se (2 at 2.84 and 2 at 2.88 Å), 8 Sc (4 at 3.17, 2 at 3.27 and 2 at 3.67 Å) and 1 Co at 3.24 Å", "Sc3": "3 Co (2 at 2.66 and 1 at 2.79 Å), 2 Se at 3.18 Å and 10 Sc at 3.22 to 3.67 Å", "Sc4": "2 Co at 2.59 Å (90° apart), 2 Se at 2.90 Å and 10 Sc at 2.95 to 3.67 Å", "Co": "9 Sc (8 at 2.59 to 2.81 and 1 at 3.24 Å)", "Se": "9 Sc at 2.84 to 3.18 Å"}, "shortest_distances_of_other_pairs_Å": {"Co–Co": 3.67}, "lowest_mixture_of_other_formulas": [{"formula": "Sc7Co2Se2", "space_group": "Imm2", "share_of_atoms": 0.917, "formation_energy_eV_per_atom": -0.786, "structure_is_by_analogy": true}, {"formula": "Sc", "share_of_atoms": 0.083}], "energy_above_that_mixture_meV_per_atom": 56}, "structure": {"cell": {"a": 7.28, "b": 3.672, "c": 17.396}, "sites": [["Sc", "4c", 0.0006, 0.25, 0.0687], ["Sc", "4c", 0.0422, 0.25, 0.7836], ["Sc", "4c", 0.1388, 0.25, 0.5492], ["Sc", "4c", 0.1425, 0.25, 0.3517], ["Co", "4c", 0.255, 0.25, 0.9474], ["Se", "4c", 0.2577, 0.25, 0.1918]], "relaxed_in": "r²SCAN", "before_relaxation": {"source": "a calculated one from the Alexandria database", "space_group": "Pnma", "cell": {"a": 7.34, "b": 3.649, "c": 17.457}, "sites": [["Sc", "4c", 0.0007, 0.25, 0.0691], ["Sc", "4c", 0.0409, 0.25, 0.7829], ["Sc", "4c", 0.1394, 0.25, 0.55], ["Sc", "4c", 0.1413, 0.25, 0.3514], ["Co", "4c", 0.2555, 0.25, 0.9487], ["Se", "4c", 0.2578, 0.25, 0.1914]]}}, "notes_on_the_results": {"notes": ["Through its 1 Se, Sc1 shares corners with 8 Sc (Sc–Se–Sc 64 to 140°). Through its 4 Se, Sc2 shares edges with 8 Sc, and corners with 16 Sc (Sc–Se–Sc 67 to 140°). Through their 2 Se, Sc3 and Sc4 each share edges with 2 Sc, and corners with 12 Sc (Sc–Se–Sc 64 to 145°). That count leaves out Co.", "The magnetic order is undecided, since the lowest states are too close to rank with confidence. DFT often gives a metal weak moments that the real one lacks, so this one's may not be real."]}, "run_times": {"relaxation_and_ground_state": ["The learned potential PET-OMat, first guess at the structure, which DFT may not use (24 atoms): 11 s on 4 vCPUs (AMD EPYC).", "r²SCAN single point, 3 runs (24 atoms): from 41 s to 60 s (both of those: 80 k-points, light settings) on 4 vCPUs (Intel Xeon), summing to 2.6 min.", "r²SCAN single point, 14 runs: from 20 s (24 atoms, 96 k-points, light settings) to 15 min (48 atoms, 48 k-points, spin-polarised, light settings) on 16 vCPUs, summing to 65 min.", "r²SCAN relaxation (24 atoms, 96 k-points, 6 steps): 88 s on 16 vCPUs (Intel Xeon).", "r²SCAN single point with band energies (24 atoms, 200 k-points, bands at 126 k-points, spin-polarised): 6.7 min on 16 vCPUs (Intel Xeon).", "Together these used 20 vCPU-hours."]}}